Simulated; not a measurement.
{"formula": "YNiRuGa2", "space_group": "I-4m2", "property": "optical response and colour of a metal", "method": {"name": "r²SCAN", "program": "dft", "known_error": "In our tests on 21 metals, its reflectance near 633 nm missed the measured one by 4 percentage points in the median, but by 19 to 28 in copper, TiN and AuAl₂, and in an earlier test by 38 in VN."}, "notes": ["The spectrum is that of independent particles, without local fields or spin–orbit coupling. The free electrons' damping isn't calculated, but taken as 0.1 eV. The transitions between bands are smeared by 0.1 eV, and their lifetimes, which would smooth peaks and dips, are left out.", "A reflectance is a flat surface's at normal incidence, and the colour is that of its mirror reflection in daylight. They and ε are means over polarisations. The film is free-standing and has that mean ε, and the sunlight is AM1.5G. The sphere is far smaller than the wavelength, and a value for a range is a mean over photon energy. The dip is the lowest clear local minimum from 390 to 750 nm, and its place is only rough.", "The lowest plasmon is taken as the first energy at which ε₁ rises through zero with an ε₂ under 2, or under 5 if that zero is sharp. The strongest peak of energy loss can lie far higher. Over 8 eV ε₁ often grazes zero, so the plasmon can be many eV wide, and another zero could have counted. Its energy hasn't been tested against measurement."], "values": {"unscreened_plasma_energy_of_free_electrons_eV": 4.06, "least_unscreened_plasma_energy_over_polarisations_eV": 3.79, "polarisation_of_plasmon_and_onset": "along c", "lowest_plasmon_eV": 14.44, "interband_onset_eV": null, "reflectance_percent": {"450 nm": 43, "550 nm": 54, "633 nm": 58, "650 nm": 58}, "permittivity_at_633_nm": {"ε1": -5.2, "ε2": 18}, "dip_in_reflectance": {"wavelength_nm": 410, "reflectance_percent": 39}, "interband_ε2": {"0.5 eV": 56, "0.75 eV": 28, "1 eV": 31, "1.25 eV": 27, "1.5 eV": 24, "2 eV": 17, "3 eV": 9.5, "5 eV": 6.1}, "plasmonic_quality_−ε1/ε2_at_633_nm": 0.29, "colour_CIELAB": {"L*": 78, "a*": -1, "b*": 11, "C*": 11}, "sunlight_absorbed_by_an_opaque_piece_percent": 43, "daylight_through_a_10_nm_film_percent": 31, "width_of_hyperbolic_range_eV": 0.0, "absorption_of_a_small_sphere_in_water_um2_per_um3": {"400 to 700 nm": 21, "700 to 1350 nm": 5.7}, "mean_interband_ε2_from_800_to_2500_nm": 30}, "structure": {"cell": {"a": 4.128, "c": 9.959}, "sites": [["Y", "2a", 0, 0, 0], ["Ni", "2c", 0, 0.5, 0.25], ["Ru", "2d", 0, 0.5, 0.75], ["Ga", "4e", 0, 0, 0.3726]], "relaxed_in": "r²SCAN", "starting_structure": "a calculated one from the Alexandria database"}, "ground_state": {"method": "r²SCAN", "program": "dft", "energy_above_hull_meV_per_atom": 23, "magnetic_order": "none"}, "notes_on_the_results": {"notes": ["The free electrons' plasma energy is 4.06 eV (3.8 across c and 4.6 along c). The plasmon is given for light polarised along c, where the crystal conducts best. That polarisation's ε₁ first rises through zero at 2.14 eV, but with an ε₂ of 11 that is too damped to count as a plasmon. The lowest zero that is sharp, or has little loss, is the plasmon at 14.44 eV.", "Up to 8 eV, the mean ε₂ of the transitions between bands has a local peak of 7.8 at 6.6 eV. For light polarised along c, the ε₂ of the transitions between bands is already over 1 at 0.3 eV, the lowest energy that is looked at, so no onset is given. A clear window, in which it stays under 1 just above the plasmon, is looked for only where the plasmon lies under 5 eV.", "At 633 nm, depending on the polarisation, it reflects 61% across c and 51% along c, a contrast of 9 points by the unrounded values.", "The absorption of a small sphere of it in water has no strong, clear peak between 0.5 and 5 eV, but rises to 59 μm² per μm³ by 5 eV. The sphere's plasmon needs ε₁ near −3.5 and a small ε₂.", "From 4.09 eV to 5.38 eV, ε₁ is negative for one polarisation and positive for another, and that is the widest of several such stretches. But to count as hyperbolic it has to be larger in size than ε₂ in both, and no such range is 0.05 eV wide. Within that stretch it comes nearest at 4.59 eV, where ε is 1.5 + 7.4i across c and −1.4 + 7.3i along c."]}, "run_times": {"this_property": ["r²SCAN single point with independent-particle optics (5 atoms, 864 k-points, 78 bands, k·p interpolation between the k-points): 62 s on 4 vCPUs (AMD EPYC)."]}}